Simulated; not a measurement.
{"formula": "Ni7Ga", "space_group": "P-6m2", "property": "plasma frequency and Fermi velocity", "method": {"name": "r²SCAN", "program": "The DFT code and BoltzTraP2 26.3.1", "known_error": "In our tests on 28 metals, its plasma frequencies missed the measured ones by 13% in the median and were mostly too high, most of all in the magnets Fe and FeSn, at 1.7 and 2.6 times the measured."}, "notes": ["BoltzTraP2 interpolated the bands from 480 irreducible k-points. The sums over the Fermi surface are at 300 K, without spin–orbit coupling. The plasma frequency is Drude's, unscreened. All electrons are taken to have one mean free path λ, which isn't calculated. Correlations that make electrons heavier are left out.", "These are the figures of the magnetic order that is given, and can change much with that order.", "The remaining notes are on the crystal's structure and ground state.", "r²SCAN can give a metal moments that are too large, or that the real one lacks, and can choose the wrong order."], "caution": "The crystal's structure or ground state is in some doubt; see the notes after the results.", "structure": {"cell": {"a": 4.962, "c": 4.059}, "sites": [["Ni", "1a", 0, 0, 0], ["Ni", "3j", 0.5036, 0.4964, 0], ["Ni", "3k", 0.8344, 0.1656, 0.5], ["Ga", "1d", "1/3", "2/3", 0.5]], "relaxed_in": "r²SCAN", "starting_structure": "a calculated one from the Alexandria database"}, "values": {"plasma_frequency_eV": 4.52, "rms_fermi_velocity_1e5_m_per_s": 2.49, "resistivity_times_mean_free_path_1e-16_ohm_m2": 8.15, "lowest_plasma_frequency_eV": 4.23, "highest_plasma_frequency_eV": 5.05, "resistivity_times_mean_free_path_along_best_axis_1e-16_ohm_m2": 6.0, "resistivity_times_mean_free_path_along_worst_axis_1e-16_ohm_m2": 9.93, "spin_polarisation_of_current_percent": 45}, "ground_state": {"method": "r²SCAN", "program": "dft", "energy_above_hull_meV_per_atom": 45, "magnetic_order": "ferromagnetic"}, "notes_on_the_results": {"notes": ["The plasma frequency is 4.23 eV in the ab plane and 5.05 along c, with a root mean square of 4.52.", "The resistivity times λ is 9.93 × 10⁻¹⁶ Ω m² in the ab plane and 6.00 along c, with a harmonic mean of 8.15.", "The mean plasma frequency is 3.84 eV for the majority spin and 2.38 eV for the minority spin, which add in squares. In these sums the two spins have 0.18 and 1.19 states per eV and atom, with root-mean-square velocities of 5.80 and 1.40 × 10⁵ m/s. With one relaxation time, the current's spin polarisation is 45%, in favour of the majority spin.", "The remaining notes are on the crystal's structure and ground state.", "Another structure of this formula, one from Alexandria in space group Fm-3m, lies 29 meV per atom below the crystal."]}, "run_times": {"this_property": ["r²SCAN single point with band energies, 5 runs (8 atoms, 1,200 k-points, spin-polarised): from 15 s (bands at 98 k-points) to 39 s (bands at 480 k-points) on 16 vCPUs (AMD EPYC), summing to 2.4 min.", "BoltzTraP2, band interpolation and Boltzmann transport, 3 runs (8 atoms, 17 bands): from 17 s (480 irreducible k-points) to 29 s (189 irreducible k-points) on 4 vCPUs (AMD EPYC), summing to 69 s.", "Together these used 43 vCPU-minutes."]}}